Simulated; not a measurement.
{"formula": "NaMgTeI", "space_group": "P3m1", "property": "relaxed structure and formation energy", "method": {"name": "r²SCAN+rVV10", "program": "our DFT code"}, "notes": ["A learned potential took the relaxation's first steps, and DFT finished it. No distortion of lower symmetry was looked for, except any that an order of spins or orbitals brings, so the crystal may be unstable against one.", "The values with spin–orbit coupling rest on a further run, with no atom moved. All the others leave it out. In our tests on six compounds, our DFT code and VASP differed by 0.01 eV per atom on average in the coupling's effect on the formation energy.", "The hull is built from a list of measured and predicted phases of these elements, in the same method. Most of those were relaxed by a learned potential and then loosely by DFT, which in a few left the potential's cell as it was.", "Our list of phases has no other structure of this formula, so none was compared.", "The gap in r²SCAN+rVV10 is typically 20 to 30% too narrow, by our tests.", "With spin–orbit coupling a gap in r²SCAN+rVV10 is usually too narrow, so it needn't be nearer the real one than the gap without."], "structure": {"cell": {"a": 4.487, "c": 7.595}, "sites": [["Na", "1a", 0, 0, 0], ["Mg", "1b", "1/3", "2/3", 0.4109], ["Te", "1c", "2/3", "1/3", 0.2718], ["I", "1b", "1/3", "2/3", 0.7721]], "relaxed_in": "r²SCAN+rVV10", "before_relaxation": {"source": "a calculated one from the Alexandria database", "space_group": "P3m1", "cell": {"a": 4.549, "c": 7.74}, "sites": [["Na", "1a", 0, 0, 0], ["Mg", "1b", "1/3", "2/3", 0.415], ["Te", "1c", "2/3", "1/3", 0.278], ["I", "1b", "1/3", "2/3", 0.7737]]}}, "values": {"formation_energy_eV_per_atom": -1.198, "energy_above_hull_meV_per_atom": 52, "cohesive_energy_eV_per_atom": 2.92, "band_gap_eV": 3.29, "gap_is_direct": true, "least_direct_gap_eV": 3.29, "density_g_per_cm3": 3.78, "volume_Å3_per_atom": 33.11, "magnetic_order": "none", "formation_energy_with_spin_orbit_eV_per_atom": -1.186, "band_gap_with_spin_orbit_eV": 3.03, "least_direct_gap_with_spin_orbit_eV": 3.03, "dimensions_of_bonding": 3, "is_polar": true, "nearest_neighbours_Å": {"Mg–I": 2.74, "Mg–Te": 2.8, "Na–I": 3.12}, "neighbours": {"Na": "3 I at 3.12 Å and 3 Te at 3.31 Å [NaI₃Te₃ octahedron, angles 85 to 92°]", "Mg": "1 I at 2.74 Å and 3 Te at 2.80 Å [MgITe₃ tetrahedron]", "Te": "3 Mg at 2.80 Å and 3 Na at 3.31 Å", "I": "1 Mg at 2.74 Å and 3 Na at 3.12 Å"}, "lowest_mixture_of_other_formulas": [{"formula": "NaI", "space_group": "Fm-3m", "share_of_atoms": 0.5, "formation_energy_eV_per_atom": -1.472, "structure_is_from": "the Materials Project"}, {"formula": "MgTe", "space_group": "P6_3mc", "share_of_atoms": 0.5, "formation_energy_eV_per_atom": -1.029, "structure_is_from": "the Materials Project"}], "energy_above_that_mixture_meV_per_atom": 52}, "notes_on_the_results": {"notes": ["Through its 3 Te and 3 I, Na shares edges with 6 Na and 3 Mg, and corners with 6 Mg. Through its 3 Te and 1 I, Mg shares edges with 3 Na, and corners with 6 Na and 6 Mg (Mg–Te–Mg 107°).", "The formation energy is relative to bcc Na, hcp Mg, trigonal Te and solid I₂.", "No moments survive from a start with parallel spins.", "The band gap is direct, at Γ."], "on_the_method": {"known_error": "On compounds with a large volume per atom in our tests, it missed measured formation enthalpies by 0.06 eV per atom and volumes by 1.7% on average. Its competing phases and elements may have used any of our builds. Put on one zero, their energies agreed within 0.13 meV per atom in nine of ten, but about one magnetic run in fifty ended in another state."}}, "run_times": {"relaxation_and_ground_state": ["The learned potential PET-MAD, first guess at the structure, which DFT may not use (4 atoms): 22 s on 4 vCPUs (Intel Xeon).", "Our DFT code, r²SCAN+rVV10 single point, 3 runs (4 atoms): from 9 s (75 k-points, spin-polarised) to 9 s (75 k-points) on 4 vCPUs (Intel Xeon), summing to 27 s.", "Our DFT code, r²SCAN+rVV10 relaxation (4 atoms, 75 k-points, 5 steps): 12 s on 4 vCPUs (Intel Xeon).", "Our DFT code, r²SCAN+rVV10 single point with band energies, 2 runs (4 atoms, 75 k-points): 8 s (bands at 14 k-points) and 14 s (bands at 68 k-points) on 4 vCPUs (Intel Xeon).", "Our DFT code, r²SCAN+rVV10+SOC single point with band energies (4 atoms, 75 k-points, bands at 9 k-points): 16 s on 4 vCPUs (Intel Xeon).", "Our DFT code, r²SCAN+rVV10+SOC single point with band energies (4 atoms, 75 k-points, with a search for the band edges over many further k-points): 5 s on 16 vCPUs (Intel Xeon).", "Together these used 7.9 vCPU-minutes."]}}